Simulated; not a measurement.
{"formula": "SrCaAuSb", "space_group": "F-43m", "property": "large polarons", "method": {"name": "r²SCAN+rVV10, by Fröhlich's model and Feynman's solution of it, from the band masses, the Born charges and the vibrations at Γ, with the response to a field in r²SCAN", "program": "dft", "known_error": "In our tests on six simple semiconductors and halides, the electrons' coupling lay within 20% of the value that follows from measurements in five (listed by Devreese, arXiv:cond-mat/0004497) and was half of it in CuCl (whose measured phonon we took from memory), and holes, edges of d or f bands and compounds of Pb, Bi or Po weren't tested."}, "notes": ["Spin–orbit coupling is left out. Where an edge is made of the levels of Au or Sb, other than s levels, it can change that carrier's mass severalfold, and the other values change with the mass.", "Masses are in electron masses, at the polar phonons' energy from each band edge, and α is the Fröhlich coupling. The model leaves out short-range forces, which can trap a carrier whatever its α.", "Here k is in the reciprocal vectors of the cell that is given.", "The remaining notes are on the crystal's structure and ground state.", "Without spin–orbit coupling, a narrow gap in r²SCAN+rVV10 of a compound of Sb, Te, Hg or Tl can be too wide as well as too narrow.", "With spin–orbit coupling a gap in r²SCAN+rVV10 is usually too narrow, so it needn't be nearer the real one than the gap without."], "caution": "Some of these results are doubtful; see the notes after them.", "values": {"electron_frohlich_coupling": 0.209, "electron_polaron_binding_meV": 4.2, "electron_polaron_mass_m_e": 0.17, "hole_frohlich_coupling": 0.157, "hole_polaron_binding_meV": 3.1, "hole_polaron_mass_m_e": 0.13, "mean_longitudinal_polar_phonon_meV": 20}, "structure": {"cell": {"a": 7.646}, "sites": [["Sr", "4a", 0, 0, 0], ["Ca", "4b", 0.5, 0.5, 0.5], ["Au", "4c", 0.25, 0.25, 0.25], ["Sb", "4d", 0.75, 0.75, 0.75]], "relaxed_in": "r²SCAN+rVV10", "starting_structure": "a calculated one from the Alexandria database"}, "ground_state": {"method": "r²SCAN+rVV10", "program": "dft", "energy_above_hull_meV_per_atom": 47, "magnetic_order": "none"}, "notes_on_the_results": {"notes": ["ε∞ is 23.21 and ε₀ is 35.7, and 1/ε∞ − 1/ε₀, as a mean over directions, is 0.0151. The longitudinal polar modes that screen most lie at about 19 meV.", "Electrons, at a point near k = (0.39, 0.01, 0): the conductivity mass is 0.16, and α uses ⟨√m⟩² = 0.28. Summed over the polar modes, α is 0.21, and with a mean phonon of 20 meV the length √(ħ/2mω) is 26.1 Å. The polaron is bound by 4.2 meV, and its mass is 0.17. With the band's anisotropy, the coupling is taken to add to the polaron's mass as α = 0.34 would in a round band. By direction and band, the masses run from about 0.060 to 1.0 or more, so one mass stands for them only roughly. Another valley at a point near k = (0.46, 0.46, 0), 0.08 eV further from the gap, is left out.", "Holes, at L: the conductivity mass is 0.12, and α uses ⟨√m⟩² = 0.16. Summed over the polar modes, α is 0.16, and with a mean phonon of 20 meV the length √(ħ/2mω) is 34.8 Å. The polaron is bound by 3.1 meV, and its mass is 0.13. With the band's anisotropy, the coupling is taken to add to the polaron's mass as α = 0.22 would in a round band. By direction and band, the masses run from about 0.077 to 1.6 or more, so one mass stands for them only roughly.", "With so narrow a calculated gap, ε∞ and a light band's mass can be far off, and the polarons' values with them."]}, "run_times": {"this_property": ["r²SCAN+rVV10 finite-difference Γ-point phonons with their ground state (4 atoms, 6×6×6 k-mesh): 28 s on 4 vCPUs (AMD EPYC).", "r²SCAN DFPT permittivity and Born charges with their ground state (4 atoms, 6×6×6 k-mesh, 10×10×10 k-mesh for the density and further k-points of its own for the field's response): 99 s on 4 vCPUs (AMD EPYC).", "r²SCAN+rVV10 single point with band energies, 5 runs (4 atoms, 6×6×6 k-mesh): from 4 s (bands at 9 k-points) to 20 s (bands at 1 k-point) on 4 vCPUs, summing to 42 s.", "Together these used 11 vCPU-minutes."]}}